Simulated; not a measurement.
{"formula": "LiLa(CN2)2", "space_group": "P2_1/m", "property": "elastic stiffness", "method": {"name": "r²SCAN, from the stresses under strains of about 1% with the atoms relaxed, at 0 K", "program": "dft", "known_error": "In our tests of r²SCAN on semiconductors and insulators without moments, the bulk modulus was typically 6% from the measured one (167 crystals), and the shear modulus 4%, mostly too high (57)."}, "notes": ["The constants are the independent ones, in Voigt's notation, with x along a and y in the plane of a and b.", "The first three moduli are a polycrystal's, as Hill's means of Reuss's and Voigt's bounds, and they give the sound speeds and the Debye temperature. The hydrostatic bulk modulus is a single crystal's, in the limit of zero pressure. The minimum conductivity is Cahill's estimate of what vibrations alone would carry in the same solid fully disordered, at high temperature, and isn't the crystal's.", "An elastically stable crystal can still have unstable vibrations.", "The remaining notes are on the crystal's structure and ground state.", "The gap in r²SCAN is typically 20 to 30% too narrow, by our tests."], "values": {"bulk_modulus_GPa": 82.1, "shear_modulus_GPa": 27.9, "young_modulus_GPa": 75.3, "poisson_ratio": 0.35, "elastically_stable": true, "elastic_constants_GPa": {"C11": 117, "C12": 62.7, "C13": 46.2, "C22": 127, "C23": 55.5, "C33": 172, "C44": 24.0, "C55": 22.7, "C66": 21.5, "C15": 5.1, "C25": 4.0, "C35": -16.6, "C46": -4.0}, "density_g_per_cm3": 3.67, "hydrostatic_bulk_modulus_GPa": 81.4, "bulk_modulus_bounds_GPa": [81.4, 82.7], "shear_modulus_bounds_GPa": [25.5, 30.4], "universal_anisotropy_index": 0.98, "bulk_over_shear_modulus": 2.94, "young_moduli_along_x_y_z_GPa": [81.8, 85.9, 128], "linear_compressibilities_along_x_y_z_per_TPa": [5.19, 3.9, 3.2], "longitudinal_sound_speed_km_per_s": 5.7, "transverse_sound_speed_km_per_s": 2.76, "mean_sound_speed_km_per_s": 3.1, "debye_temperature_K": 395, "minimum_lattice_thermal_conductivity_W_per_m_K": 1.1}, "structure": {"cell": {"a": 5.428, "b": 3.783, "c": 10.151, "beta": 101.09}, "sites": [["Li", "2e", 0.0952, 0.25, 0.3549], ["La", "2e", 0.5189, 0.25, 0.8062], ["C", "2e", 0.7201, 0.25, 0.4727], ["C", "2e", 0.9253, 0.25, 0.11], ["N", "2e", 0.1494, 0.25, 0.1597], ["N", "2e", 0.6982, 0.25, 0.066], ["N", "2e", 0.7061, 0.25, 0.3493], ["N", "2e", 0.7461, 0.25, 0.5945]], "relaxed_in": "r²SCAN", "starting_structure": "a calculated one from the Materials Project"}, "ground_state": {"method": "r²SCAN", "program": "dft", "energy_above_hull_meV_per_atom": 0, "magnetic_order": "none"}, "run_times": {"this_property": ["r²SCAN relaxation in a fixed cell for the elastic constants, 9 runs (16 atoms, 100 k-points): from 11 s (4 steps) to 23 s (7 steps) on 16 vCPUs (AMD EPYC), summing to 2.6 min."]}}